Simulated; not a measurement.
{"formula": "Y3Rh7P4", "space_group": "C2/m", "property": "Bader charges", "method": {"name": "r²SCAN, with Bader's analysis of the density", "program": "our DFT code", "known_error": "In our tests on over 100 crystals, our DFT code's and VASP's mean charges of an element differed by 0.01 e in the median, and by about 0.3 e at most, in perchlorates, where our DFT code's match a calculation with all the electrons."}, "notes": ["Sites are numbered by element in the order of the structure's list, and are given only where an element's atoms differ by 0.05 e or more.", "A Bader charge is not an oxidation state: in a salt it's usually smaller, and in an alloy it also counts how the atoms share the space.", "Our own script averages the atoms' charges, and gives any maximum of the density on a bond between two like atoms of a non-metal or metalloid to those atoms.", "Electrons between the atoms, as in an electride, count as an atom's unless the density has a maximum there."], "structure": {"cell": {"a": 14.892, "b": 3.928, "c": 9.132, "beta": 124.62}, "sites": [["Y", "2a", 0, 0, 0], ["Y", "4i", 0.3297, 0, 0.3327], ["Rh", "2c", 0, 0, 0.5], ["Rh", "4i", 0.1686, 0, 0.4195], ["Rh", "4i", 0.3012, 0, 0.9518], ["Rh", "4i", 0.4938, 0, 0.7314], ["P", "4i", 0.1091, 0, 0.8258], ["P", "4i", 0.3329, 0, 0.7244]], "relaxed_in": "r²SCAN", "starting_structure": "a calculated one from the Alexandria database"}, "values": {"mean_charges_e": {"Y": 1.76, "Rh": -0.45, "P": -0.52}, "charges_of_unlike_sites_e": {"Y1": 1.8, "Y2": 1.74, "Rh1": -0.55, "Rh2": -0.43, "Rh3": -0.42, "Rh4": -0.46, "P1": -0.56, "P2": -0.49}, "mean_basin_volumes_Å3": {"Y": 13.4, "Rh": 17.0, "P": 15.2}}, "ground_state": {"method": "r²SCAN", "program": "our DFT code", "energy_above_hull_meV_per_atom": 10, "magnetic_order": "none"}, "run_times": {"this_property": ["Our DFT code, r²SCAN single point with Bader charges (14 atoms, 432 k-points): 28 s on 16 vCPUs (AMD EPYC)."]}}